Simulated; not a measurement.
{"formula": "Rb3YF6", "space_group": "Fm-3m", "property": "electronic permittivity and Born charges", "method": {"name": "HSE06 perturbation theory, with the ions held, on the structure from r²SCAN", "program": "dft", "known_error": "In our tests of HSE06 on 19 crystals without moments, the electronic permittivity was typically 2% from the measured one, and at worst 35% too low."}, "notes": ["The indices and the reflectance, at normal incidence, hold well below the gap and above the vibrations, and the polarisability is by Clausius and Mossotti's relation.", "Tensors have x along a and y in the plane of a and b, and a Born tensor is that of the atom at its site's listed position, with a row for each direction of the field. An element's sites are numbered in the structure's order.", "The remaining notes are on the crystal's structure and ground state.", "The gap of a halide in r²SCAN is typically 25 to 35% too narrow, by our tests."], "caution": "Some of these results are doubtful; see the notes after them.", "structure": {"cell": {"a": 9.566}, "sites": [["Rb", "4a", 0, 0, 0], ["Rb", "8c", 0.25, 0.25, 0.25], ["Y", "4b", 0.5, 0.5, 0.5], ["F", "24e", 0.2745, 0, 0]], "relaxed_in": "r²SCAN", "starting_structure": "a calculated one from the Materials Cloud three-dimensional crystals database, as copied in the data set Massive Atomic Diversity"}, "values": {"electronic_permittivity": 1.91, "refractive_index": 1.38, "principal_refractive_indices": [1.383, 1.383, 1.383], "birefringence": 0.0, "reflectance_below_the_gap": 0.026, "electronic_polarisability_Å3_per_formula_unit": 12.2, "electronic_permittivity_tensor": [[1.91, 0, 0], [0, 1.91, 0], [0, 0, 1.91]], "born_charges_e": [{"site": "Rb1", "mean": 1.25}, {"site": "Rb2", "mean": 1.2}, {"site": "Y", "mean": 3.36}, {"site": "F", "mean": -1.17, "tensor": [[-1.75, 0, 0], [0, -0.88, 0], [0, 0, -0.88]]}]}, "ground_state": {"method": "r²SCAN", "program": "dft", "energy_above_hull_meV_per_atom": 66, "magnetic_order": "none"}, "notes_on_the_results": {"notes": ["The structure's stability wasn't tested in HSE06. In r²SCAN a vibration at Γ is imaginary, at 100i cm⁻¹.", "The remaining notes are on the crystal's structure and ground state.", "Another structure of this formula, one built by analogy with a form of K₃YF₆, in space group P2_1/c, lies 57 meV per atom below the crystal."]}, "run_times": {"this_property": ["HSE06 single point (10 atoms, 16 k-points): 7 s on 16 vCPUs (AMD EPYC).", "HSE06 DFPT permittivity and Born charges with their ground state (10 atoms, 16 k-points, further k-points of its own for the field's response): 21 s on 16 vCPUs (AMD EPYC).", "Together these used 7.5 vCPU-minutes."]}}